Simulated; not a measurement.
{"formula": "KBa2Nb3O10", "space_group": "P4/mmm", "property": "relaxed structure and formation energy", "method": {"name": "r²SCAN", "program": "dft", "known_error": "On oxides and halides in our tests, it missed measured formation enthalpies by 0.07 eV per atom and volumes by 1% on average. Its competing phases and elements may have used any of our builds. Put on one zero, their energies agreed within 0.13 meV per atom in nine of ten, but about one magnetic run in fifty ended in another state."}, "notes": ["A learned potential took the relaxation's first steps, and DFT finished it. No distortion of lower symmetry was looked for, except any that an order of spins or orbitals brings, so the crystal may be unstable against one.", "The hull is built from a list of measured and predicted phases of these elements, in the same method. Most of those were relaxed by a learned potential and then loosely by DFT, which in a few left the potential's cell as it was.", "In our tests the cohesive energies of 22 transition metals missed by 0.4 eV per atom on average, and a compound carries its elements' errors in proportion.", "A label such as Nb1 counts that element's sites, in the structure's order.", "The formation energy is relative to bcc K, bcc Ba, bcc Nb and O₂ molecules.", "Our list of phases has no other structure of this formula, so none was compared.", "The gap in r²SCAN is typically 20 to 30% too narrow, by our tests."], "values": {"formation_energy_eV_per_atom": -3.032, "energy_above_hull_meV_per_atom": 26, "cohesive_energy_eV_per_atom": 6.32, "band_gap_eV": 1.95, "gap_is_direct": false, "least_direct_gap_eV": 2.33, "density_g_per_cm3": 5.12, "volume_Å3_per_atom": 15.27, "magnetic_order": "none", "dimensions_of_bonding": 3, "is_polar": false, "nearest_neighbours_Å": {"Nb–O": 1.75, "Ba–O": 2.77, "K–O": 3.14}, "neighbours": {"K": "8 O at 3.14 Å [distorted KO₈ cube]", "Ba": "12 O (4 at 2.77, 4 at 2.82 and 4 at 3.02 Å) [BaO₁₂ cuboctahedron]", "Nb1": "6 O (2 at 1.97 and 4 at 1.98 Å) [NbO₆ octahedron]", "Nb2": "6 O (1 at 1.75, 4 at 2.02 and 1 at 2.65 Å)", "O1": "2 Nb at 1.98 Å (180° apart) and 4 Ba at 3.02 Å", "O2": "1 Nb at 1.75 Å and 4 K at 3.14 Å", "O3": "2 Nb at 1.97 and 2.65 Å and 4 Ba at 2.82 Å", "O4": "2 Nb at 2.02 Å (157° apart) and 2 Ba at 2.77 Å"}, "shortest_distances_of_other_pairs_Å": {"Ba–Nb": 3.61, "K–K": 3.96, "Ba–Ba": 3.96, "Nb–Nb": 3.96}, "lowest_mixture_of_other_formulas": [{"formula": "Ba5Nb4O15", "space_group": "P-3m1", "share_of_atoms": 0.5, "formation_energy_eV_per_atom": -3.21, "structure_is_from": "the Materials Project"}, {"formula": "KNbO3", "space_group": "R3m", "share_of_atoms": 0.312, "formation_energy_eV_per_atom": -2.777, "structure_is_from": "the Materials Project"}, {"formula": "BaNb2O6", "space_group": "P2_1/c", "share_of_atoms": 0.188, "formation_energy_eV_per_atom": -3.121, "structure_is_from": "the Materials Project"}], "energy_above_that_mixture_meV_per_atom": 26}, "structure": {"cell": {"a": 3.958, "c": 15.594}, "sites": [["K", "1a", 0, 0, 0], ["Ba", "2g", 0, 0, 0.354], ["Nb", "1d", 0.5, 0.5, 0.5], ["Nb", "2h", 0.5, 0.5, 0.2037], ["O", "2e", 0, 0.5, 0.5], ["O", "2h", 0.5, 0.5, 0.0913], ["O", "2h", 0.5, 0.5, 0.3738], ["O", "4i", 0, 0.5, 0.2297]], "relaxed_in": "r²SCAN", "before_relaxation": {"source": "a calculated one, made by putting other elements into a structure from the Materials Project or the Crystallography Open Database and relaxing it with the learned potential PET-OMat", "space_group": "P4/mmm", "cell": {"a": 4.007, "c": 15.95}, "sites": [["K", "1a", 0, 0, 0], ["Ba", "2g", 0, 0, 0.3549], ["Nb", "1d", 0.5, 0.5, 0.5], ["Nb", "2h", 0.5, 0.5, 0.2051], ["O", "2e", 0, 0.5, 0.5], ["O", "2h", 0.5, 0.5, 0.0929], ["O", "2h", 0.5, 0.5, 0.3742], ["O", "4i", 0, 0.5, 0.2312]]}}, "notes_on_the_results": {"notes": ["Through its 12 O, Ba shares faces with 5 Ba and 8 Nb, and corners with 8 Ba. Through its 6 O, Nb1 shares faces with 8 Ba, and corners with 6 Nb (Nb–O–Nb 180°). Through its 6 O, Nb2 shares faces with 4 Ba, and corners with 5 Nb (Nb–O–Nb 157 to 180°). That count leaves out K.", "No moments survive from a start with parallel spins.", "The band gap is indirect, from A to Z. The least direct gap lies at Z."]}, "run_times": {"relaxation_and_ground_state": ["The learned potential PET-MAD, first guess at the structure, which DFT may not use (16 atoms): 12 s on 4 vCPUs (Intel Xeon).", "r²SCAN single point (16 atoms, 32 k-points, spin-polarised): 17 s on 4 vCPUs (Intel Xeon Platinum 8488C).", "r²SCAN single point (16 atoms, 196 k-points): 4 s on 16 vCPUs (AMD EPYC).", "r²SCAN relaxation (16 atoms, 32 k-points, 5 steps): 13 s on 4 vCPUs (Intel Xeon).", "r²SCAN single point with band energies, 2 runs (16 atoms, 32 k-points): 9 s (bands at 6 k-points) and 20 s (bands at 41 k-points) on 4 vCPUs (Intel Xeon).", "Together these used 5.8 vCPU-minutes."]}}